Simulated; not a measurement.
{"formula": "Sr6Sn2Si", "space_group": "P-62m", "property": "orbital make-up of the electronic states", "method": {"name": "r²SCAN, with Löwdin's projections of the states", "program": "our DFT code", "known_error": "In our tests on 61 crystals, our DFT code and VASP agreed within 0.05 eV on a centre and 1 point on a share nine times in ten, but another choice of orbitals often changes a share by 10 to 60% of itself, and typically moves a centre by 0.1 eV, or by 0.3 for an early metal's d and 0.7 for a metal's p."}, "notes": ["Our DFT code projects the states on free atoms' orbitals, made orthogonal by Löwdin's method, and our own script averages over energy, so counts and shares are approximate.", "A shell's centre is the mean energy of the middle 80% of its filled states, over all its element's atoms, and its marks are the means around their 10% and 90% points. Its count includes its share of the bonds, so a formally empty shell has one too.", "Energies are from the Fermi level, and states are counted down to −17 eV. A shell may have gaps between its marks, so its centre is a mean and needn't be a level. Weight in a distant band can pull a mark far out, and the centre too.", "Densities of states are of both spins, and are converged to about 5%, except beside narrow peaks and in dips. Those at the Fermi level are averaged over about 0.1 eV, so beside a steep edge they take in its tail.", "The rest of the states lies in shells that aren't named, such as most elements' outer s, or in no orbital, as between the atoms. Most metals' empty p shells aren't projected on, so their neighbours' counts and shares take in part of that weight.", "The empty d shell of Sr is projected on for the shares, and not for the counts.", "The d shell of Sr is wide enough to take in part of the neighbours' states, so its weight at the Fermi level can be too high.", "These states are calculated without spin–orbit coupling, which would split Sn 5p."], "caution": "The crystal's structure or ground state is in some doubt; see the notes after the results.", "structure": {"cell": {"a": 8.736, "c": 5.01}, "sites": [["Sr", "3f", 0.2487, 0, 0], ["Sr", "3g", 0.5869, 0, 0.5], ["Sn", "2c", "1/3", "2/3", 0], ["Si", "1b", 0, 0, 0.5]], "relaxed_in": "r²SCAN", "starting_structure": "a calculated one from the Alexandria database"}, "values": {"filled_shells": {"Sn 5s": {"electrons_per_atom": 1.7, "centre_eV": -6.77, "lower_mark_eV": -7.0, "upper_mark_eV": -5.6}, "Sn 5p": {"electrons_per_atom": 4.4, "centre_eV": -1.3, "lower_mark_eV": -2.5, "upper_mark_eV": -0.6}, "Si 3p": {"electrons_per_atom": 4.4, "centre_eV": -1.67, "lower_mark_eV": -2.6, "upper_mark_eV": -1.0}}, "states_at_the_fermi_level_per_eV_per_atom": 0.016, "mean_states_per_eV_per_atom_in_ranges_from_the_fermi_level": {"−1.5 to 0 eV": 0.74, "−0.3 to 0 eV": 0.035, "0 to 0.3 eV": 0.07, "0 to 1.5 eV": 0.9}, "shares_at_the_fermi_level_percent": {"Sr 4d": 45, "Sn 5p": 37, "Si 3p": 5, "the rest": 12}, "states_at_the_fermi_level_per_eV_per_atom_of_its_element": {"Sr 4d": 0.011, "Sn 5s": 0.0, "Sn 5p": 0.027, "Si 3p": 0.007}}, "ground_state": {"method": "r²SCAN", "program": "our DFT code", "energy_above_hull_meV_per_atom": 38, "magnetic_order": "none"}, "notes_on_the_results": {"notes": ["Within 1.5 eV of the Fermi level the density of states, per eV and atom and averaged over about 0.1 eV, is highest (1.54) at +0.80 eV. It stays above half of that from +0.43 to +1.43 eV. Within 1.5 eV of the Fermi level it is lowest (0.011) at −0.05 eV.", "The remaining notes are on the crystal's structure and ground state.", "The ground state's bands, in r²SCAN, touch or overlap only slightly, and that functional can close a real gap."]}, "run_times": {"this_property": ["Our DFT code, r²SCAN single point with density of states, 2 runs (9 atoms, 175 k-points, 1,053-point k-mesh for the density of states): 27 to 33 s each on 16 vCPUs (AMD EPYC).", "Of these, the runs added for the analysis of the shells (methods run: r²SCAN) used 7.2 vCPU-minutes.", "Of these, the runs added for the analysis of the Fermi level (methods run: r²SCAN) used 8.8 vCPU-minutes.", "A calculation may also rest on runs that weren't added for it."]}}